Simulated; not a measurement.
{"formula": "MgNb4VO12", "space_group": "P1", "property": "refractive index and optical absorption", "method": {"name": "r²SCAN+U by independent particles, moved to HSE06's gap, without excitons, local fields, phonons or spin–orbit coupling", "program": "dft", "known_error": "We have no test on magnets, and in our tests on 54 other crystals with direct gaps over 1.2 eV, it missed the refractive index measured below the gap by 3% on average."}, "notes": ["In a magnet one shift for all transitions is crude, and those within an ion's own shell, which colour many such crystals, are missing.", "HSE06 can hold up moments and open a false gap in a compound that is really a metal, as many with one d electron or a mixed valence are.", "The onsets share the error of HSE06's gap. In our tests on seven magnetic oxides of Ti or V, HSE06's gap was 0.9 to 2.2 eV wider than the measured one.", "The remaining notes are on the crystal's structure and ground state.", "In our tests on oxides, the gap in r²SCAN with a U missed measured ones by 0.5 eV on average, and was about as often too wide as too narrow.", "r²SCAN+U can choose the wrong magnetic order, or give one to a crystal that really has none."], "structure": {"cell": {"a": 5.225, "b": 5.56, "c": 7.637, "alpha": 85.09, "beta": 89.98, "gamma": 89.99}, "sites": [["Mg", "1a", 0.0013, 0.0003, 0.0003], ["Nb", "1a", 0.501, 0.0813, 0.7896], ["Nb", "1a", 0.5011, 0.0731, 0.2846], ["Nb", "1a", 0.9976, 0.574, 0.7896], ["Nb", "1a", 0.9985, 0.5818, 0.2924], ["V", "1a", 0.4981, 0.4876, 0.4947], ["O", "1a", 0.0873, 0.627, 0.0557], ["O", "1a", 0.1985, 0.9095, 0.7715], ["O", "1a", 0.2102, 0.317, 0.3602], ["O", "1a", 0.3143, 0.4275, 0.7385], ["O", "1a", 0.3188, 0.7931, 0.3708], ["O", "1a", 0.3619, 0.1081, 0.0562], ["O", "1a", 0.5943, 0.1249, 0.5515], ["O", "1a", 0.6899, 0.4132, 0.2656], ["O", "1a", 0.7197, 0.825, 0.8586], ["O", "1a", 0.818, 0.9309, 0.2348], ["O", "1a", 0.8202, 0.2922, 0.8763], ["O", "1a", 0.8633, 0.6095, 0.5581]], "relaxed_in": "r²SCAN+U (U = 1 eV on V)", "starting_structure": "a calculated one from the Materials Project"}, "values": {"refractive_index_at_long_wavelengths": 2.39, "electronic_permittivity": 5.74, "refractive_index_at_589_nm": 2.33, "refractive_index_at_589_nm_by_polarisation": {"at 32° from a": 2.28, "at 39° from c": 2.29, "at 44° from b": 2.42}, "birefringence_at_long_wavelengths": 0.142, "birefringence_at_589_nm": 0.139, "abbe_number": null, "onset_of_direct_absorption_at_1_per_μm_eV": 1.67, "onset_above_band_gap_eV": 0.05, "onset_of_direct_absorption_at_10_per_μm_eV": 1.81, "direct_absorption_at_589_nm_per_μm": 13, "efficiency_of_an_ideal_solar_cell_0.5_μm_thick_by_direct_absorption_percent": 28.0}, "ground_state": {"method": "r²SCAN+U", "program": "dft", "energy_above_hull_meV_per_atom": 70, "magnetic_order": "antiferromagnetic"}, "notes_on_the_results": {"notes": ["Every transition is moved up by 0.61 eV, which makes the least direct gap 1.67 eV, as in HSE06. The band gap in HSE06 is 1.62 eV, and without phonons nothing is absorbed between the two. The calculated cell, of 36 atoms, is nearly 4 copies of a smaller one, whose bands it folds together, so the least direct gap here may be an indirect gap of that smaller cell.", "The transition across r²SCAN+U's least direct gap is weak: its Kane energy 2|p|²/m is 0.06 eV, as a mean over polarisations. The first transition at that point whose mean Kane energy is 1 eV or more lies 3.00 eV higher.", "The polarisations' onsets lie close together: their spread, from where one reaches 1 per μm to where all do, is 0.02 eV.", "Up to 9 eV, the mean ε₂, smoothed by 0.1 eV, has peaks of 3.7 at 1.9 eV and 8.2 at 6.3 eV.", "Light of 589 nm lies above the direct gap, so the index there is the real part of a complex one, which we haven't tested and which can change fast with the wavelength. The mean index doesn't rise from 656 nm to 486, where it is 2.82 and 2.20, so it has no Abbe number.", "Sunlight (AM1.5G) offers 24.9 mA/cm² above the band gap of 1.62 eV, of which a film 500 nm thick on a mirror, with no reflection at its front, absorbs 23.1 by direct transitions. With only the radiative loss of a perfect absorber with that gap, a film's efficiency would be 28.0%."]}, "run_times": {"this_property": ["HSE06 single point with band energies (36 atoms, 18 k-points, bands at 10 k-points, spin-polarised): 3.0 min on 16 vCPUs (AMD EPYC).", "r²SCAN+U single point with independent-particle optics (36 atoms, 96 k-points, 296 bands, k·p interpolation between the k-points, spin-polarised): 6.0 min on 16 vCPUs (AMD EPYC).", "r²SCAN+U single point with independent-particle optics (36 atoms, 96 k-points, 1 k-point for the optics, 95 empty bands, spin-polarised): 3.9 min on 16 vCPUs (AMD EPYC).", "Together these used 3.4 vCPU-hours."]}}